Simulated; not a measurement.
{"formula": "Ho2S3", "space_group": "P2_1/m", "property": "infrared spectrum", "method": {"name": "r²SCAN, from the harmonic vibrations at Γ and the Born charges", "program": "our DFT code", "known_error": "In our tests of r²SCAN on 200 measured infrared and Raman lines of 41 crystals, half of the frequencies were within 1.6% and nine in ten within 7%, soft ones worst, but no intensity was compared with a measurement; none of those tests used our PAW files with 4f in the core."}, "notes": ["By symmetry, the optical modes are 30Ag + 15Bg, seen in Raman spectra alone; and 14Au + 28Bu, seen in infrared spectra alone.", "Only a few kinds of bond are examined in naming a mode's motion, so it may also stretch others.", "The lines are at their harmonic, transverse frequencies. Stability away from Γ wasn't calculated. Intensities are areas, averaged over directions and for a mole of the formula as it's written. A relative one has the largest as 100, and is null where symmetry forbids the line. Brackets give the direction of the field that is absorbed. Only the main shares of the kinetic energy are given.", "The remaining notes are on the crystal's structure and ground state.", "Ho is calculated as trivalent, with its 4f electrons held in the core, so their moment and levels are left out. Its PAW file is pslibrary's, regenerated with an added f projector that was set by agreement with VASP.", "The gap in r²SCAN is typically 20 to 30% too narrow, by our tests."], "caution": "Some of these results are doubtful; see the notes after them.", "values": {"infrared_active_lines": 42, "strongest_line_cm-1": 179, "its_intensity_km_per_mol": 477, "total_intensity_km_per_mol": 2368, "highest_polar_longitudinal_frequency_cm-1": 354, "lines": [{"frequency_cm-1": 41, "symmetry": "Au (∥ b)", "relative_intensity": 0, "raman_active": false, "kinetic_energy": "Ho 83%, S 17%"}, {"frequency_cm-1": 42, "symmetry": "Bu (⊥ b)", "relative_intensity": 0, "raman_active": false, "kinetic_energy": "Ho 80%, S 20%"}, {"frequency_cm-1": 44, "symmetry": "Bg", "relative_intensity": null, "raman_active": true, "kinetic_energy": "Ho 86%"}, {"frequency_cm-1": 44, "symmetry": "Ag", "relative_intensity": null, "raman_active": true, "kinetic_energy": "Ho 83%, S 17%"}, {"frequency_cm-1": 53, "symmetry": "Au (∥ b)", "relative_intensity": 0, "raman_active": false, "kinetic_energy": "Ho 86%"}, {"frequency_cm-1": 54, "symmetry": "Au (∥ b)", "relative_intensity": 0, "raman_active": false, "kinetic_energy": "Ho 88%"}, {"frequency_cm-1": 57, "symmetry": "Bg", "relative_intensity": null, "raman_active": true, "kinetic_energy": "Ho 89%"}, {"frequency_cm-1": 59, "symmetry": "Bu (⊥ b)", "relative_intensity": 0, "raman_active": false, "kinetic_energy": "Ho 85%, S 15%"}, {"frequency_cm-1": 64, "symmetry": "Au (∥ b)", "relative_intensity": 0, "raman_active": false, "kinetic_energy": "Ho 90%"}, {"frequency_cm-1": 64, "symmetry": "Bu (⊥ b)", "relative_intensity": 0, "raman_active": false, "kinetic_energy": "Ho 83%, S 17%"}, {"frequency_cm-1": 66, "symmetry": "Ag", "relative_intensity": null, "raman_active": true, "kinetic_energy": "Ho 89%"}, {"frequency_cm-1": 68, "symmetry": "Bg", "relative_intensity": null, "raman_active": true, "kinetic_energy": "Ho 92%"}, {"frequency_cm-1": 69, "symmetry": "Bg", "relative_intensity": null, "raman_active": true, "kinetic_energy": "Ho 92%"}, {"frequency_cm-1": 71, "symmetry": "Bg", "relative_intensity": null, "raman_active": true, "kinetic_energy": "Ho 94%"}, {"frequency_cm-1": 72, "symmetry": "Au (∥ b)", "relative_intensity": 0, "raman_active": false, "kinetic_energy": "Ho 91%"}, {"frequency_cm-1": 73, "symmetry": "Bu (⊥ b)", "relative_intensity": 0, "raman_active": false, "kinetic_energy": "Ho 89%"}, {"frequency_cm-1": 74, "symmetry": "Ag", "relative_intensity": null, "raman_active": true, "kinetic_energy": "Ho 92%"}, {"frequency_cm-1": 78, "symmetry": "Bg", "relative_intensity": null, "raman_active": true, "kinetic_energy": "Ho 93%"}, {"frequency_cm-1": 81, "symmetry": "Bu (⊥ b)", "relative_intensity": 0, "raman_active": false, "kinetic_energy": "Ho 88%"}, {"frequency_cm-1": 82, "symmetry": "Ag", "relative_intensity": null, "raman_active": true, "kinetic_energy": "Ho 93%"}, {"frequency_cm-1": 85, "symmetry": "Ag", "relative_intensity": null, "raman_active": true, "kinetic_energy": "Ho 89%"}, {"frequency_cm-1": 88, "symmetry": "Ag", "relative_intensity": null, "raman_active": true, "kinetic_energy": "Ho 87%"}, {"frequency_cm-1": 96, "symmetry": "Ag", "relative_intensity": null, "raman_active": true, "kinetic_energy": "Ho 90%"}, {"frequency_cm-1": 97, "symmetry": "Bu (⊥ b)", "relative_intensity": 1, "raman_active": false, "kinetic_energy": "Ho 92%"}, {"frequency_cm-1": 113, "symmetry": "Ag", "relative_intensity": null, "raman_active": true, "kinetic_energy": "Ho 85%"}, {"frequency_cm-1": 120, "symmetry": "Bu (⊥ b)", "relative_intensity": 0, "raman_active": false, "kinetic_energy": "Ho 92%"}, {"frequency_cm-1": 123, "symmetry": "Ag", "relative_intensity": null, "raman_active": true, "kinetic_energy": "Ho 85%, S 15%"}, {"frequency_cm-1": 125, "symmetry": "Bu (⊥ b)", "relative_intensity": 6, "raman_active": false, "kinetic_energy": "Ho 74%, S 26%"}, {"frequency_cm-1": 131, "symmetry": "Ag", "relative_intensity": null, "raman_active": true, "kinetic_energy": "Ho 89%"}, {"frequency_cm-1": 133, "symmetry": "Bu (⊥ b)", "relative_intensity": 2, "raman_active": false, "kinetic_energy": "Ho 87%"}, {"frequency_cm-1": 136, "symmetry": "Bu (⊥ b)", "relative_intensity": 0, "raman_active": false, "kinetic_energy": "Ho 90%"}, {"frequency_cm-1": 140, "symmetry": "Ag", "relative_intensity": null, "raman_active": true, "kinetic_energy": "Ho 79%, S 21%"}, {"frequency_cm-1": 141, "symmetry": "Ag", "relative_intensity": null, "raman_active": true, "kinetic_energy": "Ho 88%"}, {"frequency_cm-1": 161, "symmetry": "Bu (⊥ b)", "relative_intensity": 28, "raman_active": false, "kinetic_energy": "S 65%, Ho 35%"}, {"frequency_cm-1": 166, "symmetry": "Ag", "relative_intensity": null, "raman_active": true, "kinetic_energy": "S 74%, Ho 26%"}, {"frequency_cm-1": 173, "symmetry": "Bu (⊥ b)", "relative_intensity": 35, "raman_active": false, "kinetic_energy": "S 91%"}, {"frequency_cm-1": 179, "symmetry": "Au (∥ b)", "relative_intensity": 100, "raman_active": false, "kinetic_energy": "S 84%, Ho 16%", "motion": "stretches Ho–S"}, {"frequency_cm-1": 181, "symmetry": "Ag", "relative_intensity": null, "raman_active": true, "kinetic_energy": "S 86%", "motion": "stretches Ho–S"}, {"frequency_cm-1": 186, "symmetry": "Ag", "relative_intensity": null, "raman_active": true, "kinetic_energy": "S 84%, Ho 16%", "motion": "stretches Ho–S"}, {"frequency_cm-1": 188, "symmetry": "Bu (⊥ b)", "relative_intensity": 9, "raman_active": false, "kinetic_energy": "S 87%", "motion": "stretches Ho–S"}, {"frequency_cm-1": 190, "symmetry": "Bg", "relative_intensity": null, "raman_active": true, "kinetic_energy": "S 93%", "motion": "stretches Ho–S"}, {"frequency_cm-1": 199, "symmetry": "Au (∥ b)", "relative_intensity": 44, "raman_active": false, "kinetic_energy": "S 86%", "motion": "stretches Ho–S"}, {"frequency_cm-1": 199, "symmetry": "Ag", "relative_intensity": null, "raman_active": true, "kinetic_energy": "S 84%, Ho 16%", "motion": "stretches Ho–S"}, {"frequency_cm-1": 200, "symmetry": "Bu (⊥ b)", "relative_intensity": 30, "raman_active": false, "kinetic_energy": "S 78%, Ho 22%", "motion": "stretches Ho–S"}, {"frequency_cm-1": 201, "symmetry": "Au (∥ b)", "relative_intensity": 19, "raman_active": false, "kinetic_energy": "S 85%", "motion": "stretches Ho–S"}, {"frequency_cm-1": 202, "symmetry": "Bu (⊥ b)", "relative_intensity": 80, "raman_active": false, "kinetic_energy": "S 79%, Ho 21%", "motion": "stretches Ho–S"}, {"frequency_cm-1": 208, "symmetry": "Au (∥ b)", "relative_intensity": 0, "raman_active": false, "kinetic_energy": "S 88%", "motion": "stretches Ho–S"}, {"frequency_cm-1": 208, "symmetry": "Bg", "relative_intensity": null, "raman_active": true, "kinetic_energy": "S 92%", "motion": "stretches Ho–S"}, {"frequency_cm-1": 209, "symmetry": "Ag", "relative_intensity": null, "raman_active": true, "kinetic_energy": "S 89%", "motion": "stretches Ho–S"}, {"frequency_cm-1": 218, "symmetry": "Bg", "relative_intensity": null, "raman_active": true, "kinetic_energy": "S 91%", "motion": "stretches Ho–S"}, {"frequency_cm-1": 218, "symmetry": "Ag", "relative_intensity": null, "raman_active": true, "kinetic_energy": "S 91%", "motion": "stretches Ho–S"}, {"frequency_cm-1": 219, "symmetry": "Bu (⊥ b)", "relative_intensity": 2, "raman_active": false, "kinetic_energy": "S 96%", "motion": "stretches Ho–S"}, {"frequency_cm-1": 220, "symmetry": "Au (∥ b)", "relative_intensity": 2, "raman_active": false, "kinetic_energy": "S 91%", "motion": "stretches Ho–S"}, {"frequency_cm-1": 227, "symmetry": "Bu (⊥ b)", "relative_intensity": 36, "raman_active": false, "kinetic_energy": "S 88%", "motion": "stretches Ho–S"}, {"frequency_cm-1": 228, "symmetry": "Au (∥ b)", "relative_intensity": 0, "raman_active": false, "kinetic_energy": "S 95%", "motion": "stretches Ho–S"}, {"frequency_cm-1": 229, "symmetry": "Bg", "relative_intensity": null, "raman_active": true, "kinetic_energy": "S 93%", "motion": "stretches Ho–S"}, {"frequency_cm-1": 233, "symmetry": "Bg", "relative_intensity": null, "raman_active": true, "kinetic_energy": "S 94%", "motion": "stretches Ho–S"}, {"frequency_cm-1": 235, "symmetry": "Bu (⊥ b)", "relative_intensity": 19, "raman_active": false, "kinetic_energy": "S 93%", "motion": "stretches Ho–S"}, {"frequency_cm-1": 235, "symmetry": "Au (∥ b)", "relative_intensity": 6, "raman_active": false, "kinetic_energy": "S 93%", "motion": "stretches Ho–S"}, {"frequency_cm-1": 236, "symmetry": "Au (∥ b)", "relative_intensity": 0, "raman_active": false, "kinetic_energy": "S 97%", "motion": "stretches Ho–S"}, {"frequency_cm-1": 239, "symmetry": "Ag", "relative_intensity": null, "raman_active": true, "kinetic_energy": "S 95%", "motion": "stretches Ho–S"}, {"frequency_cm-1": 243, "symmetry": "Bg", "relative_intensity": null, "raman_active": true, "kinetic_energy": "S 95%", "motion": "stretches Ho–S"}, {"frequency_cm-1": 244, "symmetry": "Bu (⊥ b)", "relative_intensity": 14, "raman_active": false, "kinetic_energy": "S 93%", "motion": "stretches Ho–S"}, {"frequency_cm-1": 244, "symmetry": "Bg", "relative_intensity": null, "raman_active": true, "kinetic_energy": "S 97%", "motion": "stretches Ho–S"}, {"frequency_cm-1": 250, "symmetry": "Ag", "relative_intensity": null, "raman_active": true, "kinetic_energy": "S 93%", "motion": "stretches Ho–S"}, {"frequency_cm-1": 254, "symmetry": "Au (∥ b)", "relative_intensity": 4, "raman_active": false, "kinetic_energy": "S 96%", "motion": "stretches Ho–S"}, {"frequency_cm-1": 255, "symmetry": "Bg", "relative_intensity": null, "raman_active": true, "kinetic_energy": "S 94%", "motion": "stretches Ho–S"}, {"frequency_cm-1": 259, "symmetry": "Bg", "relative_intensity": null, "raman_active": true, "kinetic_energy": "S 96%", "motion": "stretches Ho–S"}, {"frequency_cm-1": 262, "symmetry": "Ag", "relative_intensity": null, "raman_active": true, "kinetic_energy": "S 95%", "motion": "stretches Ho–S"}, {"frequency_cm-1": 263, "symmetry": "Bu (⊥ b)", "relative_intensity": 17, "raman_active": false, "kinetic_energy": "S 92%", "motion": "stretches Ho–S"}, {"frequency_cm-1": 265, "symmetry": "Ag", "relative_intensity": null, "raman_active": true, "kinetic_energy": "S 97%", "motion": "stretches Ho–S"}, {"frequency_cm-1": 268, "symmetry": "Bu (⊥ b)", "relative_intensity": 6, "raman_active": false, "kinetic_energy": "S 94%", "motion": "stretches Ho–S"}, {"frequency_cm-1": 281, "symmetry": "Bu (⊥ b)", "relative_intensity": 6, "raman_active": false, "kinetic_energy": "S 95%", "motion": "stretches Ho–S"}, {"frequency_cm-1": 283, "symmetry": "Ag", "relative_intensity": null, "raman_active": true, "kinetic_energy": "S 96%", "motion": "stretches Ho–S"}, {"frequency_cm-1": 289, "symmetry": "Ag", "relative_intensity": null, "raman_active": true, "kinetic_energy": "S 94%", "motion": "stretches Ho–S"}, {"frequency_cm-1": 293, "symmetry": "Bu (⊥ b)", "relative_intensity": 1, "raman_active": false, "kinetic_energy": "S 91%", "motion": "stretches Ho–S"}, {"frequency_cm-1": 300, "symmetry": "Ag", "relative_intensity": null, "raman_active": true, "kinetic_energy": "S 97%", "motion": "stretches Ho–S"}, {"frequency_cm-1": 303, "symmetry": "Bu (⊥ b)", "relative_intensity": 6, "raman_active": false, "kinetic_energy": "S 94%", "motion": "stretches Ho–S"}, {"frequency_cm-1": 309, "symmetry": "Ag", "relative_intensity": null, "raman_active": true, "kinetic_energy": "S 94%", "motion": "stretches Ho–S"}, {"frequency_cm-1": 317, "symmetry": "Ag", "relative_intensity": null, "raman_active": true, "kinetic_energy": "S 94%", "motion": "stretches Ho–S"}, {"frequency_cm-1": 320, "symmetry": "Bu (⊥ b)", "relative_intensity": 9, "raman_active": false, "kinetic_energy": "S 93%", "motion": "stretches Ho–S"}, {"frequency_cm-1": 324, "symmetry": "Ag", "relative_intensity": null, "raman_active": true, "kinetic_energy": "S 93%", "motion": "stretches Ho–S"}, {"frequency_cm-1": 326, "symmetry": "Bu (⊥ b)", "relative_intensity": 2, "raman_active": false, "kinetic_energy": "S 97%", "motion": "stretches Ho–S"}, {"frequency_cm-1": 333, "symmetry": "Bu (⊥ b)", "relative_intensity": 4, "raman_active": false, "kinetic_energy": "S 96%", "motion": "stretches Ho–S"}, {"frequency_cm-1": 333, "symmetry": "Ag", "relative_intensity": null, "raman_active": true, "kinetic_energy": "S 98%", "motion": "stretches Ho–S"}, {"frequency_cm-1": 346, "symmetry": "Bu (⊥ b)", "relative_intensity": 4, "raman_active": false, "kinetic_energy": "S 93%", "motion": "stretches Ho–S"}, {"frequency_cm-1": 361, "symmetry": "Ag", "relative_intensity": null, "raman_active": true, "kinetic_energy": "S 95%", "motion": "stretches Ho–S"}]}, "structure": {"cell": {"a": 10.125, "b": 3.997, "c": 17.544, "beta": 98.63}, "sites": [["Ho", "2e", 0.0133, 0.25, 0.1009], ["Ho", "2e", 0.3112, 0.25, 0.4798], ["Ho", "2e", 0.3124, 0.25, 0.7794], ["Ho", "2e", 0.3757, 0.25, 0.0699], ["Ho", "2e", 0.67, 0.25, 0.7184], ["Ho", "2e", 0.9513, 0.25, 0.3852], ["S", "2e", 0.1325, 0.25, 0.9687], ["S", "2e", 0.1814, 0.25, 0.3185], ["S", "2e", 0.231, 0.25, 0.6272], ["S", "2e", 0.4479, 0.25, 0.9247], ["S", "2e", 0.4929, 0.25, 0.2321], ["S", "2e", 0.5488, 0.25, 0.5758], ["S", "2e", 0.7896, 0.25, 0.8686], ["S", "2e", 0.8623, 0.25, 0.2177], ["S", "2e", 0.8845, 0.25, 0.5326]], "relaxed_in": "r²SCAN", "starting_structure": "a calculated one from the Materials Project"}, "ground_state": {"method": "r²SCAN", "program": "our DFT code", "energy_above_hull_meV_per_atom": 8, "magnetic_order_without_4f_moments": "none"}, "notes_on_the_results": {"notes": ["The second strongest line, at 202 cm⁻¹, is 80% as strong as the strongest, so a small error could make them change places.", "The Born charges, as means over directions and each element's atoms, are 3.83 for Ho and −2.55 for S. A line's dipole needn't follow from the mean Born charges, since their principal values run from 3.05 to 4.69 for Ho and from −3.32 to −1.92 for S.", "The remaining notes are on the crystal's structure and ground state.", "The crystal lies 8 meV per atom above another structure of this formula, one built by analogy with a form of Tm₂S₃, in space group Ia-3."]}, "run_times": {"this_property": ["Our DFT code, r²SCAN DFPT Γ-point phonons, permittivity and Born charges with their ground state (30 atoms, 24 k-points, 288-point k-mesh for the field's response in a reduced basis): 6.0 min on one H100 GPU."]}}